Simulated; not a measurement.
{"formula": "K2PtBr4", "space_group": "P4/mmm", "property": "band gap", "method": {"name": "HSE06, without phonons or spin–orbit coupling, but for the values that name the coupling", "program": "dft", "known_error": "In our tests on nine compounds of Pd, Pt or Ir without moments, none an oxide, fluoride or chloride, HSE06 missed the measured gap by 0.3 eV on average, either way."}, "notes": ["The change that spin–orbit coupling makes to the gap is from HSE06 made self-consistent with it."], "values": {"band_gap_eV": 2.75, "gap_type": "indirect", "valence_top_at": "X", "conduction_bottom_at": "M", "least_direct_gap_eV": 2.79, "least_direct_gap_at": "M", "band_gap_with_spin_orbit_eV": 2.53, "gap_type_with_spin_orbit": "direct, or nearly so", "least_direct_gap_with_spin_orbit_eV": 2.53}, "structure": {"cell": {"a": 7.329, "c": 4.235}, "sites": [["K", "2e", 0, 0.5, 0.5], ["Pt", "1a", 0, 0, 0], ["Br", "4j", 0.2364, 0.2364, 0]], "relaxed_in": "r²SCAN+rVV10", "starting_structure": "a calculated one from the Materials Project"}, "ground_state": {"method": "r²SCAN+rVV10", "program": "dft", "energy_above_hull_meV_per_atom": 36, "band_gap_eV": 1.65, "band_gap_with_spin_orbit_eV": 1.41, "magnetic_order": "none"}, "run_times": {"this_property": ["HSE06 single point with band energies (7 atoms, 54 k-points, bands at 4 k-points): 17 s on 16 vCPUs (AMD EPYC).", "HSE06 single point (7 atoms, 16 k-points): 6 s on 16 vCPUs (AMD EPYC).", "HSE06+SOC single point (7 atoms, 16 k-points): 32 s on 16 vCPUs (AMD EPYC).", "Together these used 15 vCPU-minutes."]}}